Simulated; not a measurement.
{"formula": "Ca2ScAlS5", "space_group": "Cmc2_1", "property": "spin–orbit splittings at the band edges", "method": {"name": "r²SCAN with spin–orbit coupling", "program": "dft", "known_error": "In our tests on 11 semiconductors with no atom heavier than tellurium, r²SCAN's split-off energies were typically 5% under the measured ones (in Carrier and Wei, arXiv:cond-mat/0403409), while its gaps are usually too narrow, and its spin splittings have had only one test against measurement (Sakano et al., arXiv:1205.3005)."}, "notes": ["The bands, and so the gap, were made self-consistent with spin–orbit coupling, with no atom moved.", "Coordinates of k are in the reciprocal axes of the conventional cell.", "The remaining notes are on the crystal's structure and ground state.", "The gap in r²SCAN is typically 20 to 30% too narrow, by our tests."], "values": {"r²SCAN_gap_without_the_coupling_eV": 2.22, "r²SCAN_gap_with_the_coupling_eV": 2.2, "valence_top_at": "Γ", "conduction_bottom_at": "zone-boundary point k = (0, 1, 0)", "valence_spin_splitting_meV": 0, "valence_spin_splitting_coefficient_α_eV_Å": "under 0.05", "conduction_spin_splitting_meV": 0, "conduction_spin_splitting_coefficient_α_eV_Å": "under 0.05"}, "structure": {"cell": {"a": 3.767, "b": 16.714, "c": 12.063}, "sites": [["Ca", "4a", 0, 0.1108, 0], ["Ca", "4a", 0, 0.131, 0.3512], ["Sc", "4a", 0, 0.2111, 0.6424], ["Al", "4a", 0, 0.4412, 0.2402], ["S", "4a", 0, 0.0476, 0.6347], ["S", "4a", 0, 0.2879, 0.9995], ["S", "4a", 0, 0.311, 0.2926], ["S", "4a", 0, 0.3583, 0.6694], ["S", "4a", 0, 0.4973, 0.9006]], "relaxed_in": "r²SCAN", "starting_structure": "a calculated one from the Alexandria database"}, "ground_state": {"method": "r²SCAN", "program": "dft", "energy_above_hull_meV_per_atom": 28, "magnetic_order": "none"}, "notes_on_the_results": {"notes": ["Without the coupling, neither edge is a threefold level that lies clear of the other bands, so no split-off energy is given.", "Spins at the valence edge: the band's two branches lie within 1 meV of each other. Near Γ they have no splitting that is linear in k, or one with a coefficient under 0.05 eV Å. The fit gives about 0.022, which is too small to be resolved here.", "Spins at the conduction edge: the band's two branches lie within 1 meV of each other. Near the zone-boundary point k = (0, 1, 0) they have no splitting that is linear in k, or one with a coefficient under 0.05 eV Å. The fit gives about 0.008, which is too small to be resolved here."]}, "run_times": {"this_property": ["r²SCAN+SOC single point with band energies (18 atoms, 24 k-points, with a search for the band edges over many further k-points): 97 s on 16 vCPUs (AMD EPYC)."]}}